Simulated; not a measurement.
{"formula": "ScMg14In", "space_group": "P4/mmm", "property": "relaxed structure and formation energy", "method": {"name": "r²SCAN", "program": "dft", "known_error": "On alloys and other crystals with few anions or none in our tests, it missed measured formation enthalpies by 0.05 eV per atom and volumes by 1.5% on average. Its competing phases and elements may have used any of our builds. Put on one zero, their energies agreed within 0.13 meV per atom in nine of ten, but about one magnetic run in fifty ended in another state."}, "notes": ["A learned potential took the relaxation's first steps, and DFT finished it. No distortion of lower symmetry was looked for, except any that an order of spins or orbitals brings, so the crystal may be unstable against one.", "The hull is built from a list of measured and predicted phases of these elements, in the same method. Most of those were relaxed by a learned potential and then loosely by DFT, which in a few left the potential's cell as it was.", "In our tests the cohesive energies of 22 transition metals missed by 0.4 eV per atom on average, and a compound carries its elements' errors in proportion.", "The states at the Fermi level are averaged over about 0.1 eV.", "A label such as Mg1 counts that element's sites, in the structure's order.", "The formation energy is relative to hcp Sc (ferromagnetic in r²SCAN, unlike the real metal; the moments lower that metal by about 40 meV per Sc atom), hcp Mg and tetragonal In.", "Our list of phases has no other structure of this formula, so none was compared."], "structure": {"cell": {"a": 6.462, "c": 8.769}, "sites": [["Sc", "1a", 0, 0, 0], ["Mg", "1b", 0, 0, 0.5], ["Mg", "1d", 0.5, 0.5, 0.5], ["Mg", "2e", 0, 0.5, 0.5], ["Mg", "2f", 0, 0.5, 0], ["Mg", "8r", 0.248, 0.248, 0.2496], ["In", "1c", 0.5, 0.5, 0]], "relaxed_in": "r²SCAN", "before_relaxation": {"source": "a calculated one from the Alexandria database", "space_group": "P4/mmm", "cell": {"a": 6.561, "c": 8.613}, "sites": [["Sc", "1a", 0, 0, 0], ["Mg", "1b", 0, 0, 0.5], ["Mg", "1d", 0.5, 0.5, 0.5], ["Mg", "2e", 0, 0.5, 0.5], ["Mg", "2f", 0, 0.5, 0], ["Mg", "8r", 0.2482, 0.2482, 0.251], ["In", "1c", 0.5, 0.5, 0]]}}, "values": {"formation_energy_eV_per_atom": -0.001, "energy_above_hull_meV_per_atom": 75, "cohesive_energy_eV_per_atom": 1.9, "band_gap_eV": 0.0, "states_at_fermi_level_per_eV_per_atom": 0.57, "unenhanced_sommerfeld_coefficient_mJ_per_K2_per_mol_of_atoms": 1.34, "density_g_per_cm3": 2.27, "volume_Å3_per_atom": 22.89, "magnetic_order": "none", "dimensions_of_bonding": 3, "is_polar": false, "nearest_neighbours_Å": {"Sc–Mg": 3.15, "Mg–Mg": 3.16, "Mg–In": 3.18}, "neighbours": {"Sc": "12 Mg (8 at 3.15 and 4 at 3.23 Å) [cuboctahedron]", "Mg1, Mg2 and Mg3": "12 Mg at 3.16 to 3.23 Å [cuboctahedron]", "Mg4": "8 Mg at 3.16 Å, 2 Sc at 3.23 Å and 2 In at 3.23 Å [cuboctahedron]", "Mg5": "1 Sc at 3.15 Å, 10 Mg at 3.16 to 3.26 Å and 1 In at 3.18 Å [cuboctahedron]", "In": "12 Mg (8 at 3.18 and 4 at 3.23 Å) [cuboctahedron]"}, "lowest_mixture_of_other_formulas": [{"formula": "Mg", "share_of_atoms": 0.75}, {"formula": "ScMg2In", "space_group": "P4/mmm", "share_of_atoms": 0.25, "formation_energy_eV_per_atom": -0.302, "structure_is_from": "Alexandria"}], "energy_above_that_mixture_meV_per_atom": 75}, "notes_on_the_results": {"notes": ["No lower state came from starting with parallel or opposed spins."]}, "run_times": {"relaxation_and_ground_state": ["The learned potential PET-MAD, first guess at the structure, which DFT may not use (16 atoms): 10 s on 4 vCPUs (Intel Xeon).", "r²SCAN single point, 6 runs (16 atoms): from 11 s (100 k-points, light settings) to 30 s (36 k-points, spin-polarised) on 4 vCPUs, summing to 1.9 min.", "r²SCAN single point, 4 runs: from 12 s (32 atoms, 4×4×4 k-mesh, spin-polarised, light settings) to 18 s (32 atoms, 50 k-points, spin-polarised, light settings) on 16 vCPUs, summing to 57 s.", "r²SCAN relaxation (16 atoms, 96 k-points, 7 steps): 9 s on 16 vCPUs (AMD EPYC).", "r²SCAN single point with band energies (16 atoms, 150 k-points, bands at 72 k-points): 12 s on 16 vCPUs (Intel Xeon).", "Together these used 29 vCPU-minutes."]}}